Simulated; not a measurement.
{"material": "amorphous Zn₆₇Sn₃₃ oxide", "nominal_atomic_percent": {"O": 57.08, "Sn": 14.16, "Zn": 28.76}, "how_its_cells_were_made": "The learned potential PET-MAD-S 1.6 cooled 6 melts of about 99 atoms (starting temperature 3200 to 3600 K) at 70 to 240 K/ps, with its pressure corrected to DFT's, to 45% of their starting temperature, and then to 300 K in a few ps. VASP, in r²SCAN+rVV10 without spin, then relaxed each glass's atoms and volume at 0 K. Springs kept the hot anions from pairing. So fast a quench leaves more disorder than a real glass has, and the composition may really crystallise or unmix.", "cell": "Number 2 of 6. One cell's values scatter about the glass's.", "atoms_in_the_cell": {"O": 56, "Sn": 14, "Zn": 28}, "structure": {"method": "A learned potential's quench, last relaxed in r²SCAN+rVV10 by our DFT code.", "cubic_cell_side_angstrom": 10.574, "positions_angstrom": {"O": [[9.19, 8.13, 3.23], [0.49, 2.63, 1.43], [8.09, 1.17, 0.9], [10.05, 6.72, 7.89], [8.5, 0.24, 3.55], [1.13, 8.97, 4.74], [3.54, 1.38, 3.84], [9.02, 8.25, 6.03], [1.21, 3.48, 4.2], [9.73, 3.48, 9.3], [0.38, 8.11, 0.27], [6.45, 8.76, 7.51], [7.4, 6.11, 6.43], [2.87, 4.0, 1.94], [3.65, 1.63, 8.06], [5.05, 8.32, 0.06], [7.49, 3.17, 5.68], [0.64, 1.31, 8.45], [8.22, 1.27, 8.21], [1.05, 6.39, 3.2], [9.18, 2.99, 3.16], [2.72, 10.25, 9.71], [4.77, 3.67, 5.61], [10.45, 3.55, 6.67], [6.03, 3.18, 3.07], [3.78, 9.48, 7.21], [2.89, 7.33, 8.73], [7.63, 8.72, 1.06], [6.96, 5.8, 3.56], [0.74, 0.88, 3.46], [5.47, 0.32, 9.62], [9.67, 0.57, 5.92], [7.6, 6.28, 9.46], [1.24, 5.36, 9.49], [5.82, 0.15, 2.26], [0.84, 9.15, 7.87], [5.35, 5.72, 0.77], [6.97, 3.63, 8.29], [2.76, 8.71, 2.06], [9.37, 5.28, 4.52], [2.38, 4.32, 7.1], [6.57, 8.3, 4.44], [4.92, 5.21, 8.22], [1.86, 6.61, 5.84], [2.18, 2.92, 9.91], [10.23, 5.39, 1.23], [6.01, 0.45, 5.57], [2.95, 1.01, 1.29], [4.69, 6.93, 6.01], [3.93, 6.45, 3.04], [10.52, 0.04, 0.81], [7.56, 3.85, 0.43], [2.01, 1.22, 6.08], [8.67, 9.21, 8.87], [3.82, 9.13, 4.41], [5.09, 2.91, 0.21]], "Sn": [[3.81, 1.55, 10.05], [5.26, 9.1, 5.88], [8.29, 7.01, 4.63], [7.74, 4.01, 3.88], [3.34, 6.11, 7.23], [9.65, 1.28, 2.23], [2.12, 2.33, 2.72], [0.91, 7.33, 9.12], [2.23, 0.13, 7.77], [8.13, 7.52, 7.84], [6.18, 4.52, 6.72], [6.04, 4.51, 9.88], [0.97, 3.6, 8.4], [2.41, 7.6, 3.88]], "Zn": [[6.68, 7.21, 0.34], [10.36, 7.19, 1.97], [4.05, 7.34, 1.32], [9.93, 9.72, 4.42], [0.31, 2.03, 5.33], [6.87, 10.51, 8.33], [3.34, 2.69, 6.48], [9.05, 4.98, 10.39], [0.76, 4.95, 5.49], [8.72, 3.01, 7.39], [4.68, 4.47, 2.16], [8.28, 2.26, 9.92], [2.31, 10.54, 4.65], [5.37, 6.67, 4.2], [1.5, 4.5, 0.65], [9.23, 9.31, 0.14], [4.0, 10.3, 2.59], [6.19, 9.95, 0.51], [9.76, 0.02, 7.83], [7.31, 9.43, 2.91], [0.41, 7.97, 6.33], [5.26, 1.98, 4.53], [1.71, 9.71, 0.79], [6.43, 2.01, 1.52], [0.03, 4.56, 2.96], [4.23, 8.94, 9.04], [0.73, 1.56, 10.38], [7.86, 0.84, 5.43]]}}, "density": {"method": "The volume that VASP's r²SCAN+rVV10 gave after the learned potential's quench.", "known_error": "It was 4% from the measured density (root mean square) in 45 oxide glasses and dense films.", "g_per_cm3": 6.16}, "thermal_conductivity": {"method": "Calculated by the harmonic theory of Allen and Feldman, in r²SCAN+rVV10 without spin, by our plane-wave PAW DFT code. That relaxed the cell's atoms again at its volume, to 0.003 eV/Å, and found its force constants by perturbation theory, at 500 eV and Γ. They were interpolated to 4×4×4 wavevectors, with the long-ranged forces of the Born charges. A mode's diffusivity sums its couplings to the others by the heat flux, and we gave that sum's delta function a Gaussian's standard deviation of 0.99 meV, which is four spacings of the lower half of the modes. The modes have Bose–Einstein statistics, and the structure is frozen at every temperature. Anharmonicity, the long free paths of sound waves, any electrons' heat and a film's interfaces are left out.", "known_error": "It usually reads low, and it failed its check on films. For about 55 bulk oxide glasses at room temperature, it gave a median 0.8 of the measured value, and 0.65 to 1.1 for eight in ten. About a quarter of those were measured as diffusivities, which we multiplied by our own heat capacities. For 19 oxide and nitride films the median was 0.8 too, but that range was 0.5 to 1.6, and it predicted the changes between one laboratory's films no better than assuming none. In–Zn and In–Ga–Zn oxides read 0.45 to 0.75, and no oxide of Hf or Zr could be checked. Other temperatures are nearly unchecked, and the cold values can be much lower still, as Si₃N₄'s was at 100 K.", "at_300_k_w_per_m_k": 0.861, "along_x_y_and_z_at_300_k_w_per_m_k": [0.886, 0.839, 0.858], "by_temperature_w_per_m_k": {"100 K": 0.484, "150 K": 0.637, "200 K": 0.741, "250 K": 0.812, "300 K": 0.861, "400 K": 0.92, "500 K": 0.951, "600 K": 0.97}}, "dielectric_response": {"method": "Perturbation theory in r²SCAN+rVV10 by our DFT code, on a shifted 2×2×2 mesh, with the ions' part from the harmonic modes at Γ. One soft mode can dominate that part in a cell.", "known_error": "These weren't themselves checked against measurements. In 356 oxide cells both constants were a median 2% above those of a method in VASP, whose static constant erred by about 25% against measured oxides. That one was 1.6 to 1.8 times too high for five of nine films with much La or Zr, and only 0.4 to 0.6 of the four highest measured constants, those of Nb₂O₅, SrTa₂O₆, LaLuO₃ and a bismuth borate.", "electronic_dielectric_constant": 4.35, "static_dielectric_constant": 16.3, "mean_born_charges_e": {"O": -2.09, "Sn": 4.0, "Zn": 2.18}}, "notes_on_the_results": {"remarks": ["1 of the 6 melts showed Bragg peaks at first, and ended amorphous only when cooled again, faster."]}, "run_times": ["r²SCAN+rVV10 relaxation, perturbation theory with a field and Allen–Feldman sums in our DFT code (98 atoms): 548 s on 16 vCPUs (AMD EPYC)."]}